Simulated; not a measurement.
{"formula": "SrUO4", "space_group": "R-3m", "property": "spin–orbit splittings at the band edges", "method": {"name": "r²SCAN with spin–orbit coupling", "program": "dft", "known_error": "In our tests on 11 semiconductors with no atom heavier than tellurium, r²SCAN's split-off energies were typically 5% under the measured ones (in Carrier and Wei, arXiv:cond-mat/0403409), while its gaps are usually too narrow, and its spin splittings have had only one test against measurement (Sakano et al., arXiv:1205.3005)."}, "notes": ["The bands, and so the gap, were made self-consistent with spin–orbit coupling, with no atom moved.", "The crystal has an inversion, which with time reversal keeps every level twofold, so no band's spins are split.", "Coordinates of k are in the reciprocal axes of the conventional cell.", "The remaining notes are on the crystal's structure and ground state.", "Where empty 5f levels set the gap, that in r²SCAN can be far narrower than a hybrid functional's, and we haven't tested it against measurement.", "With spin–orbit coupling a gap in r²SCAN is usually too narrow, so it needn't be nearer the real one than the gap without."], "values": {"r²SCAN_gap_without_the_coupling_eV": 2.3, "r²SCAN_gap_with_the_coupling_eV": 2.14, "valence_top_at": "near k = (0.2, 0, 0.83)", "conduction_bottom_at": "zone-boundary point k = (0.5, 0, 0.5)", "valence_spin_splitting_meV": 0, "valence_spin_splitting_coefficient_α_eV_Å": 0, "conduction_spin_splitting_meV": 0, "conduction_spin_splitting_coefficient_α_eV_Å": 0}, "structure": {"cell": {"a": 3.921, "c": 18.556}, "sites": [["Sr", "3a", 0, 0, 0], ["U", "3b", 0, 0, 0.5], ["O", "6c", 0, 0, 0.1402], ["O", "6c", 0, 0, 0.3938]], "relaxed_in": "r²SCAN", "starting_structure": "a calculated one from the Materials Project"}, "ground_state": {"method": "r²SCAN", "program": "dft", "energy_above_hull_meV_per_atom": 0, "magnetic_order": "none"}, "notes_on_the_results": {"notes": ["Without the coupling, neither edge is a threefold level that lies clear of the other bands, so no split-off energy is given."]}, "run_times": {"this_property": ["r²SCAN+SOC single point with band energies (6 atoms, 108 k-points, with a search for the band edges over many further k-points): 16 s on 16 vCPUs (AMD EPYC)."]}}